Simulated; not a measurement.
{"step": "SiF2CH3* → SiFCH3* + F*", "face": "Mo₅Si₃(110)", "about": "Part of a network of reactions for the thermal atomic layer deposition of Mo5Si3 on itself. The slab was cut from the crystal at rev-vdW-DF2's lattice (a = 9.661, c = 4.905 Å), and is 6.8 Å thick, with its lowest 39% of atoms held and Si outermost. In rev-vdW-DF2 it had the lowest surface energy of 18 endings of 3 low-index faces that aren't polar, each in its smallest cell, at chemical potentials midway between those of the film's equilibria with its two neighbouring solids. In rev-vdW-DF2's tests of this slab with Cl, CO and an adatom, a finer k-mesh than the energies' moved an energy of adsorption by up to 0.01 eV (0.7%), a wider cell (where the site was the same) by 0.010 eV (0.5%), and more held layers by 0.11 eV (5.8%), where the percentages are of those energies' mean size.", "method": "Plane-wave PAW DFT in our DFT code. rev-vdW-DF2 made the structures and vibrations, from starts that learned potentials proposed, and r²SCAN+rVV10, optB88-vdW and RPBE are single points on those structures. optB88-vdW is close kin to rev-vdW-DF2, so their agreement shows little, and RPBE has no dispersion, so it binds large fragments too weakly. A star marks what is adsorbed. Each fragment is alone in its cell on a clean face, where a film that grows is crowded and rough. Energies are electronic, with no zero-point energy unless they say so. The slab is Mo30Si24, with its lowest 21 atoms held, in a cell of 1.01 nm² by 25 Å, with a dipole correction. Its k-mesh is 2×2 shifted for structures and 3×3 for energies, which are extrapolated from a Gaussian smearing of 0.2 eV. Each energy had a search for lower electronic states. rev-vdW-DF2's also tested for a magnet, and the other methods have spin only where it found one. Wavenumbers are with the slab held still, so by the reduced mass the stretch of a bond to one of its atoms is too low, by up to about half where that atom is much the lighter. Reactants and products are each at their lowest found, and apart, from runs that aren't among those timed here. Atoms count as bonded within 1.22 times the sum of their covalent radii plus 0.1 Å, and hollows of different stacking aren't told apart.", "search": "The learned potential PET-MAD began 18 scans and 40 guesses with the bonds half made, and refined the lowest, which it also tried at 24 other places. Another learned potential climbed from 32 copies of the lowest tops. DFT tried 2 of the lowest paths, and a lower one may exist. Moves between sites and conformers are taken to be faster than the step. One calculator jumped between all these structures, which is the likely cause of any warning on its trajectory's energy.", "known_errors": ["Against 15 barriers of small molecules on Ru, Rh, Ir and NiAl, derived from measurements (three are those of functionals that match molecular beams, one of them RPBE), the mean absolute error was 0.41 eV (46% of the mean size) in rev-vdW-DF2, 0.50 (55%) in r²SCAN+rVV10, 0.35 (39%) in optB88-vdW and 0.16 (18%) in RPBE. On average rev-vdW-DF2 put the 7 from the gas 0.56 eV (77%) too low, the 5 splittings on the surface 0.29 eV (31%) too low and the 3 recombinations 0.28 eV (22%) too high. In rev-vdW-DF2, 29 differences between them of over 0.2 eV (0.87 on average) were 58% off, and 86% had the right sign. So rev-vdW-DF2 missed our pass mark (0.2 eV and 25%, with differences under 50% off and 85% right in sign). RPBE met it. Trends between faces are barely tested. No measured case had a halogen, a precursor or a large ligand, or was on Mo or a silicide.", "A random 162 steps were searched again on PET-MAD alone, about three times as hard and from another seed. In rev-vdW-DF2 its top was over 0.1 eV lower (about 14% of a typical barrier) in 24, and that much higher in 11. Only 10 of the lower ones were converged saddles that lead to the products, and those were at most 0.5 eV lower.", "As a test of the program alone, VASP made r²SCAN+rVV10 single points on the same structures for 1099 steps of smaller fragments without spin. Its barriers differed from our DFT code's by a mean 0.004 eV (0.6% of their mean size), and by at most 0.03."], "outcome": "The top is a saddle that was converged on DFT's forces, with a negative curvature along its mode. DFT relaxations from its two sides gave the structures before and after it. Those could stop at 0.05 eV/Å, so either may be a shelf and no true minimum.", "top_above_the_reactants_eV": {"rev-vdW-DF2": 0.48, "r²SCAN+rVV10": 0.55, "optB88-vdW": 0.53, "RPBE": 0.43, "range": "0.12 eV, 24% of their mean size (0.07 eV without RPBE)"}, "reaction_energy_eV": {"rev-vdW-DF2": 0.13, "r²SCAN+rVV10": 0.19, "optB88-vdW": 0.16, "RPBE": 0.02, "range": "0.17 eV, 136% of their mean size (0.06 eV without RPBE)", "signs": "too near zero to tell"}, "rates": {"about": "By transition-state theory, at kT/h over the highest in free energy of the top and the two sides, with no tunnelling, diffusion or count of equivalent paths. Where two fragments meet, a constant is per site, and is to be multiplied by both coverages. The adsorbate's atoms vibrate harmonically on a rigid slab, with imaginary modes and those under 50 cm⁻¹ raised to that, which understates the entropy of what is loosely bound.", "°C": [200, 300, 400], "forward": {"rev-vdW-DF2_zero_point_change_to_the_top_eV": -0.02, "rev-vdW-DF2_prefactor_over_the_top_at_300_°C_per_s": "3.8e+12", "log10_rate_constant_per_s": {"rev-vdW-DF2": [7.7, 8.6, 9.2], "r²SCAN+rVV10": [7.0, 8.0, 8.7], "optB88-vdW": [7.2, 8.1, 8.8], "RPBE": [8.3, 9.0, 9.6], "range": [1.3, 1.0, 0.9], "range_without_RPBE": [0.7, 0.6, 0.5]}}, "backward": {"rev-vdW-DF2_zero_point_change_to_the_top_eV": 0.0, "rev-vdW-DF2_prefactor_over_the_top_at_300_°C_per_s": "1.5e+12", "log10_rate_constant_per_s": {"rev-vdW-DF2": [8.4, 9.1, 9.5], "r²SCAN+rVV10": [8.4, 9.0, 9.5], "optB88-vdW": [8.2, 8.9, 9.4], "RPBE": [7.8, 8.6, 9.1], "range": [0.6, 0.5, 0.4], "range_without_RPBE": [0.2, 0.2, 0.1]}}}, "in_rev-vdW-DF2": {"apart": {"SiF2CH3*": "Si to 2 Mo; F to 1 Mo", "SiFCH3*": "Si to 2 Mo", "F*": "F to 1 Si"}, "along_the_path": {"before": {"eV_against_the_top_on_the_structures_mesh": -0.47, "parting_Si5–F7_Å": 1.62, "bonded": "Si to 2 Mo; F to 1 Mo"}, "top": {"eV_against_the_top_on_the_structures_mesh": 0.0, "parting_Si5–F7_Å": 2.04, "bonded": "Si to 1 Mo and 1 Si; F to 1 Si"}, "after": {"eV_against_the_top_on_the_structures_mesh": -0.46, "parting_Si5–F7_Å": 3.71, "bonded": "Si to 2 Mo; F to 1 Si"}}, "at_the_top": {"bonds_to_the_slab_Å": {"Si5–Mo(s)": [2.46], "Si5–Si(s)": [2.84], "F7–Si(s)": [1.8]}, "own_bonds_Å": {"C1–H2": 1.1, "C1–H3": 1.1, "C1–H4": 1.1, "C1–Si5": 1.87, "Si5–F6": 1.62, "Si5–F7": 2.04}, "bader_charge_e": -0.57, "bader_charges_e": {"C1": -0.74, "H2": 0.04, "H3": 0.02, "H4": 0.03, "Si5": 1.84, "F6": -0.86, "F7": -0.89}, "work_function_eV": {"clean": 4.92, "with_it": 4.88}, "d_band_centre_of_the_bonded_atoms_when_clean_eV": -0.32, "largest_move_of_a_slab_atom_Å": 0.13, "wavenumbers_cm-1": "13i 56 87 110 146 165 191 212 243 324 431 688 743 763 831 1230 1389 1393 2938 3011 3026", "structure_Å": "C1 0.00 0.00 2.53; H2 -0.27 -0.37 3.53; H3 0.66 -0.73 2.04; H4 0.56 0.94 2.65; Si5 -1.54 0.32 1.53; F6 -2.55 1.01 2.59; F7 -2.25 -1.57 1.79; Mo(s) -1.97 0.48 -0.89; Si(s) -2.45 -1.91 0.03"}}, "run_times": ["a search for a fragment's poses with the learned potential PET-MAD (61 atoms): 423 s on 16 vCPUs (AMD EPYC).", "a search for a step's saddles with the learned potential PET-MAD (61 atoms): 735 s on 16 vCPUs (Intel Xeon).", "rev-vdW-DF2 search for a saddle and its ends in our DFT code, with the learned potential PET-MAD choosing the steps (61 atoms): 768 s on 16 vCPUs (AMD EPYC).", "rev-vdW-DF2 relaxation of a slab in our DFT code (54 atoms): 20 s on 16 vCPUs (AMD EPYC).", "rev-vdW-DF2 single point on a slab in our DFT code, with a search for lower electronic states, 3 runs (54 to 61 atoms): 17 to 246 s each on 16 vCPUs (AMD EPYC, Intel Xeon).", "r²SCAN+rVV10 single point on a slab in our DFT code, with a search for lower electronic states, 2 runs (54 to 61 atoms): 51 to 309 s each on 16 vCPUs (AMD EPYC, Intel Xeon).", "optB88-vdW single point on a slab in our DFT code, with a search for lower electronic states, 2 runs (54 to 61 atoms): 41 to 135 s each on 16 vCPUs (Intel Xeon).", "RPBE single point on a slab in our DFT code, with a search for lower electronic states, 2 runs (54 to 61 atoms): 28 to 41 s each on 16 vCPUs (AMD EPYC, Intel Xeon).", "searches for saddles and their ends with a learned potential, and not DFT (61 atoms): 27 s on one shared H100.", "rev-vdW-DF2 force constants of an adsorbate by finite differences in our DFT code, 2 runs (61 atoms): 339 to 370 s each on 16 vCPUs (Intel Xeon)."]}